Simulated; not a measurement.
{"formula": "Tl3Sb2AsTe6", "space_group": "C2/m", "property": "refractive index and optical absorption", "method": {"name": "r²SCAN+rVV10 by independent particles, moved to HSE06's gap, without excitons, local fields, phonons or spin–orbit coupling", "program": "dft", "known_error": "In our test on PbTe, whose gap spin–orbit coupling nearly closes, this method falsely made it a solar cell of 28% efficiency."}, "notes": ["If p, d or f levels of Tl, Sb and Te form a band edge, spin–orbit coupling mixes them, which can brighten a weak or forbidden transition, though not one that parity forbids.", "The remaining notes are on the crystal's structure and ground state.", "The ground state's two gaps alone don't show whether spin–orbit coupling has inverted the bands.", "Without spin–orbit coupling, a narrow gap in r²SCAN+rVV10 of a compound of Sb, Te, Hg or Tl can be too wide as well as too narrow.", "With spin–orbit coupling a gap in r²SCAN+rVV10 is usually too narrow, unless the bands are inverted, so it needn't be nearer the real one than the gap without."], "caution": "Some of these results are doubtful; see the notes after them.", "structure": {"cell": {"a": 7.578, "b": 13.108, "c": 8.186, "beta": 107.91}, "sites": [["Tl", "2a", 0, 0, 0], ["Tl", "4g", 0, 0.3256, 0], ["Sb", "4h", 0, 0.1661, 0.5], ["As", "2d", 0, 0.5, 0.5], ["Te", "4i", 0.2547, 0, 0.7189], ["Te", "8j", 0.2299, 0.3407, 0.7128]], "relaxed_in": "r²SCAN+rVV10", "starting_structure": "a calculated one from the Alexandria database"}, "values": {"refractive_index_at_long_wavelengths": 5.56, "electronic_permittivity": 30.9, "refractive_index_at_589_nm": 5.82, "refractive_index_at_589_nm_by_polarisation": {"at 35° from a": 5.74, "along b": 5.93, "at 53° from c": 5.8}, "birefringence_at_long_wavelengths": 0.178, "birefringence_at_589_nm": 0.195, "abbe_number": null, "onset_of_direct_absorption_at_1_per_μm_eV": 0.86, "onset_above_band_gap_eV": 0.45, "onset_of_direct_absorption_at_10_per_μm_eV": 1.22, "direct_absorption_at_589_nm_per_μm": 130, "efficiency_of_an_ideal_solar_cell_0.5_μm_thick_by_direct_absorption_percent": 8.6}, "ground_state": {"method": "r²SCAN+rVV10", "program": "dft", "energy_above_hull_meV_per_atom": 9, "magnetic_order": "none"}, "notes_on_the_results": {"notes": ["Spin–orbit coupling takes much of HSE06's gap, so this spectrum, which lacks it, may be far from the real one.", "Every transition is moved up by 0.13 eV, which makes the least direct gap 0.41 eV, as in HSE06. That is also its band gap.", "The transition across r²SCAN+rVV10's least direct gap, at Γ, is weak: its Kane energy 2|p|²/m is 0.93 eV, as a mean over polarisations. The first transition at that point whose mean Kane energy is 1 eV or more lies 0.55 eV higher.", "Direct absorption that is under 1 per μm, but can still matter in a thick piece, begins at the least direct gap of 0.41 eV.", "The polarisations' onsets lie close together: their spread, from where one reaches 1 per μm to where all do, is 0.02 eV.", "Up to 7 eV, the mean ε₂, smoothed by 0.1 eV, has peaks of 74 at 2.0 eV and 3.4 at 5.9 eV.", "Light of 589 nm lies above the direct gap, so the index there is the real part of a complex one, which we haven't tested and which can change fast with the wavelength. The mean index doesn't rise from 656 nm to 486, where it is 7.60 and 3.20, so it has no Abbe number.", "Sunlight (AM1.5G) offers 66.9 mA/cm² above the band gap of 0.41 eV, of which a film 500 nm thick on a mirror, with no reflection at its front, absorbs 57.2. With only the radiative loss of a perfect absorber with that gap, a film's efficiency would be 8.6%.", "Spin–orbit coupling, which is left out, narrows the least direct gap by 0.26 eV, and may move the onsets by as much. A solar cell's efficiency could be far from this one.", "Spin–orbit coupling may invert these bands, which would make this spectrum's edge false.", "The onsets share the error of HSE06's gap. In our tests on 27 semiconductors to which it gave under 1 eV, HSE06 missed the measured gap by 0.2 eV on average."]}, "run_times": {"this_property": ["HSE06 single point with band energies, 2 runs (12 atoms, 36 k-points, bands at 5 k-points): 19 to 31 s each on 16 vCPUs.", "r²SCAN+rVV10 single point with independent-particle optics (12 atoms, 100 k-points, 158 bands, k·p interpolation between the k-points): 52 s on 16 vCPUs (Intel Xeon).", "r²SCAN+rVV10 single point with independent-particle optics (12 atoms, 100 k-points, 1 k-point for the optics, 17 empty bands): 34 s on 16 vCPUs (Intel Xeon).", "Together these used 36 vCPU-minutes."]}}